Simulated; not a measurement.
{"title": "Selective deposition: MoO₂Cl₂ [dichlorodioxomolybdenum] on a layer of the inhibitor SiMe₂(C₂H₄CF₃)(NMe₂) [(dimethylamino)dimethyl(3,3,3-trifluoropropyl)silane] on amorphous SiO₂ with 4.1 OH per nm²", "layer": {"each_molecule_binds_by": "SiMe₂(C₂H₄CF₃)(NMe₂) + H* → SiC₅H₁₀F₃* + C₂H₇N", "molecules_in_the_full_cell": 3, "molecules_per_nm2": 2.1, "note": "The layer is taken as given here, whether or not it would form and last at a process's temperature."}, "notation": "A star marks what is bound to the surface, and an inhibitor's group is written as its formula in square brackets.", "series": [{"series": "Selective deposition: MoO₂Cl₂ [dichlorodioxomolybdenum] on a layer of SiMe₂(C₂H₄CF₃)(NMe₂) [(dimethylamino)dimethyl(3,3,3-trifluoropropyl)silane] on each surface", "what_changes": "the surface"}, {"series": "Selective deposition: each precursor on a layer of SiMe₂(C₂H₄CF₃)(NMe₂) [(dimethylamino)dimethyl(3,3,3-trifluoropropyl)silane] on amorphous SiO₂ with 4.1 OH per nm²", "what_changes": "the precursor"}, {"series": "Selective deposition: MoO₂Cl₂ [dichlorodioxomolybdenum] on a layer of each inhibitor on amorphous SiO₂ with 4.1 OH per nm²", "what_changes": "the inhibitor"}], "method": {"slab": "The slab was cut from a glass that the learned potential PET-MAD-S 1.6 quenched from the melt, and that r²SCAN+rVV10 relaxed to zero stress. Its lower part is held, and the cut bonds there are capped with H or OH. That potential chose which silanols to condense, and annealed the top, and r²SCAN+rVV10 then chose among several forms. Learned potentials proposed the layer's packing. For this record DFT relaxed all but the 34 held atoms of the slab's 155 (Si₃₂C₁₅H₃₉O₆₀F₉), in a periodic cell of 12.05 by 12.04 Å at 91° (1.45 nm²) that is 30 Å high. Those atoms and that height are the full layer's.", "dft": "Plane-wave PAW DFT, with a cutoff of 570 eV (around which the plane waves fade out), the Γ point alone, Gaussian smearing of 0.01 eV and a dipole correction. Each gas is one molecule in a box, at the same cutoff. Structures were converged on r²SCAN+rVV10's own forces, to 0.05 eV/Å, or at worst 0.1, unless a doubt says otherwise, by our optimiser, in which a learned potential only chooses the next point. Each energy is then a single point with a search for lower electronic states, magnetic ones included. The values in HSE06-D3(BJ), optB88-vdW, rev-vdW-DF2 and ωB97M-V are such single points on r²SCAN+rVV10's structures, and not those methods' own minima or saddles.", "search": "The structures were proposed by the potential PET-MAD (PET-MAD-S 1.6, learned from r²SCAN without spin), with D3(BJ) added. For binding, the whole precursor was dropped on the layer from up to 32 starts, and the lowest were briefly annealed with the layer. A reaction's own start counts as bound too, unless the potential's way in to it has a hump that would hinder it. A lower start behind such a hump is noted, or listed as a reaction if it binds by over 1.8 eV. Each search's energies count from the lowest, in DFT, of a few forms of the layer alone, among them any lower one that it had itself made. These reactions were searched, unless a note says otherwise: up to three sorts with the face itself, at the roomiest places that the layer leaves, and the likeliest of a few sorts of attack on the inhibitor. For each, the precursor was lowered into the layer from up to 32 starts, held with its bonds half made, and annealed. The lowest structures were climbed to saddles, or scanned along those bonds. Where the top was low, the precursor was also drawn back out by stages, to look for a higher point on its way in. DFT then converged the best path's top and its products, but didn't follow the path between them. A saddle has a negative curvature in DFT along the reacting bonds, and may have soft unstable motions besides. Where none was reached, the top is a structure that springs held, without the springs' energy, which can lie above or below the true saddle. Where the way in has a top too, the values are for the one whose free energy at 500 K is estimated to be higher, and each rate takes whichever is higher by its own method and temperature. A second learned potential also annealed some of the best structures, and its structure is used where DFT found that clearly lower. A lower pose or path, or another reaction altogether, may exist.", "states": "All of these are r²SCAN+rVV10's, unless a key names another method. An atom's number is its place in the cell, and a bonded neighbour is any atom within about 1.3 times the sum of the covalent radii, which at a saddle can be a mere contact. Energies count from the surface before the step, with any arriving gas far away. A slab's gap and edges are those of the whole thin slab at its k-points, surface states and underside included, so they aren't the material's own. The dipole is the whole cell's, and is positive where its positive end is on top. The room above a site is the mean distance to the inhibitors' nearest heavy atom from points 1.5, 3 and 4.5 Å above it, each counted up to 6 Å. Positions are those of the precursor and the atoms that hold it, with the vacuum along +z.", "rates": "Rates are by transition-state theory, from each named method's energies on r²SCAN+rVV10's structures, with a value for each temperature. The spread is the range of the methods' logarithms. rev-vdW-DF2 and optB88-vdW are close kin, so their agreement shows little. Gases are ideal, with their translation, rigid rotation, symmetry number and spin. Calculated vibrations are r²SCAN+rVV10's harmonic ones, of the whole molecule and of the surface's light atoms that it engages. A small imaginary one counts as real, and any under 50 cm⁻¹ is raised to that. Estimated vibrations come from a rule of ours, which turns a gas's rigid motions into soft vibrations and is fitted to calculated ones, so their prefactors are only typical ones. On 919 calculated states, most of them outside that fit, it misses the free energy's thermal part by 12% on average (about 13-fold in a rate at 280 °C), and by far more with bulky ligands, so it's shifted to match a like calculated state where there is one. Every site is taken to cover 0.2 nm², to match the calculated one, to ignore its neighbours and to trap each molecule that strikes it while it's empty. Desorption follows from that by detailed balance. “At once” marks a constant over kT/h, about 10¹³ s⁻¹, where this theory fails and no spread is given. A reaction's rate is how fast an unreacted site is converted for good, if that were its only reaction. A product can fall back until its by-product leaves, or until a further step uses it up, which is assumed to take a second. Only the time that a site spends unreacted is counted, so a rate can exceed that step's. The rate includes the wait for a molecule, so it can't exceed the collisions, and methods that all reach that limit may still differ on the barrier. Tunnelling, other conformers and a weakly bound molecule's free gliding are left out, so the spread isn't the whole error. These are single steps on an ideal face, and not rates of growth."}, "known_errors": ["This method's transition states missed our check against measurements: r²SCAN+rVV10 put 18 of 19, mostly of small molecules on silicon and metals, lower against the gas than experiments do, and was off by 0.38 eV on average (76% of their mean size, or 3.7 decades in a rate at 250 °C), and rev-vdW-DF2 by 0.30 eV (59%). A second check judged r²SCAN+rVV10's mean errors by pass marks that we fixed beforehand. Its measurements are mostly of small molecules, and its desorptions mostly of weakly bound ones, near 200 K. The 55 free-energy barriers to desorption from metals were 22% off, mostly too high, which passes, but is no better than guessing one value for all (rev-vdW-DF2 was 30% off, mostly too low, and misses). Without Au and Ag r²SCAN+rVV10's error is 32%, which would miss. The 31 on bare oxides and graphite were 18% off, which passes (rev-vdW-DF2 was 29% off, and misses). The 20 prefactors of desorption were 1.5 decades off, mostly too high, which only just passes, but is no better than guessing one value for all. The 16 free-energy barriers to a first reaction on metals were 26% off, mostly too low, which misses (rev-vdW-DF2 was 26% off, mostly too low, and misses). The 14 free-energy barriers to a layer's decomposition on metals were 51% off, mostly too high, which misses, and is no better than guessing one value for all (rev-vdW-DF2 was 50% off, and misses). The worst was four times too high, in a perfect layer that left its fragments no free site, and 3 more layers gave no value. The 10 chances that a precursor reacts at a collision were 4.2 decades off, too high in 8, which misses, and is no better than guessing one value for all (rev-vdW-DF2 was 4.0 decades off, too high in 8, and misses). About half of those references are our estimates from the dose that saturates a face, whereas the calculation is for its best site. The 12 chances that H₂ or CH₄ reacts at a collision with a metal were 1.6 decades off, too high in 12, which passes (rev-vdW-DF2 was 1.0 decades off, too high in 10, and passes). The 43 full layers' densities were 27% off, which misses. On metals the outcome was right for 42 of 43 molecules that react on heating, and 18 of 27 that leave whole, which misses. Another 5 of its slowest cases hadn't ended. No rate was checked for a precursor of Mo, Ru or Hf, on a native oxide, or for any precursor on a layer.", "The layer is one packing in a small periodic cell, on an ideal slab, and a missing molecule repeats in every cell. A real layer has a range of gaps, and boundaries and dirt, and can spread aside to make room. A co-reactant can also change it, as by hydrolysing a silane's remaining ligands. So these numbers don't say whether a real film grows. No barrier in a layer has been checked against a measurement.", "Forty cases on layers were searched again, from another seed and with twice the effort. In r²SCAN+rVV10, 76 bound states moved by 0.06 eV on average (5% of the binding), and three were lower by 0.2 to 0.9 eV. 126 reactions' tops moved by 0.15 eV (13% of their mean distance from the gas's level): 12 were lower by 0.2 to 1.3 eV, and 14 higher by 0.2 to 1.0. So the fastest rate at 250 °C moved over a hundredfold on 17 of 75 faces. Both searches share their potentials and their rules for sites, and can miss the same path.", "Outside the rates, energies are electronic ones, extrapolated to no smearing, with no zero-point, thermal or entropy terms and no spin–orbit coupling. They hold for this slab and coverage, and the slab's size wasn't varied for this case.", "These are calculated steps on ideal slabs, and no forecast of whether or where a film grows, even where the methods agree. A rule that we built on such steps called 22 of 50 published cases of selective deposition rightly (44%), where always saying “no selectivity” gets 25.", "The SiO₂ slab isn't in its lowest form. The values here count from the slab as it was prepared, unless they say otherwise."], "doubts": ["This is one patch of 1.5 nm² of one glass, whose sites differ from each other and from other patches'. It has strained small rings, and hollows about 5 Å deep."], "on_the_full_layer": {"the_layer_alone": {"room_above_the_roomiest_site_Å": 2.8, "gap_eV": {"r²SCAN+rVV10": 5.73, "HSE06-D3(BJ)": 6.66}, "band_edges_from_the_vacuum_eV": {"r²SCAN+rVV10": {"highest_filled": -7.45, "lowest_empty": -1.72}, "HSE06-D3(BJ)": {"highest_filled": -8.12, "lowest_empty": -1.46}}, "dipole_e_Å": -0.35}, "binding": {"value": {"quantity": "adsorption energy of the whole precursor, which is negative where it binds", "eV": {"r²SCAN+rVV10": -0.55, "HSE06-D3(BJ)": -0.55, "optB88-vdW": -0.67, "rev-vdW-DF2": -0.44, "ωB97M-V": -0.54}, "agreement": "The slab's 5 methods with dispersion agree on the sign, and span 0.23 eV, or 42% of r²SCAN+rVV10's value."}, "held_by": "no bond or hydrogen bond, going by distances", "shortest_distances_Å": {"its Mo to an inhibitor's F": 3.17}, "height_of_its_Mo_above_the_undisturbed_layer's_highest_heavy_atom_Å": -0.8, "bader_charge_of_the_bound_molecule_e": 0.02}, "reactions": [{"sort": "exchange of its Cl with the face's O–H", "equation": "O–H* + MoO₂Cl₂ → O–MoO₂Cl* + HCl", "outcome": "DFT converged a saddle. On the way in between the inhibitors, the potential found no hump that lay above both its own top of the reaction and a level 1.1 eV under the gas.", "doubts": ["Some of these results are doubtful; see the notes after them."], "values": [{"quantity": "energy of the saddle, from the layer and the gas apart", "eV": {"r²SCAN+rVV10": 0.31, "HSE06-D3(BJ)": 0.32, "optB88-vdW": 0.22, "rev-vdW-DF2": 0.5, "ωB97M-V": 0.3}, "agreement": "The slab's 5 methods with dispersion agree on the sign, and span 0.28 eV, or 90% of r²SCAN+rVV10's value."}, {"quantity": "barrier, from the bound precursor to the saddle", "eV": {"r²SCAN+rVV10": 0.86, "HSE06-D3(BJ)": 0.87, "optB88-vdW": 0.89, "rev-vdW-DF2": 0.94, "ωB97M-V": 0.84}, "agreement": "The slab's 5 methods with dispersion span 0.10 eV, or 12% of r²SCAN+rVV10's value."}, {"quantity": "reaction energy with all the products on the surface, from the layer and the gas apart", "eV": {"r²SCAN+rVV10": 0.15, "HSE06-D3(BJ)": 0.15, "optB88-vdW": 0.04, "rev-vdW-DF2": 0.35, "ωB97M-V": 0.09}, "agreement": "The slab's 5 methods with dispersion agree on the sign, and span 0.31 eV, or 207% of r²SCAN+rVV10's value."}, {"quantity": "reaction energy with its last product in the gas, from the layer and the gas apart", "eV": {"r²SCAN+rVV10": 0.49, "HSE06-D3(BJ)": 0.43, "optB88-vdW": 0.39, "rev-vdW-DF2": 0.61, "ωB97M-V": 0.41}, "agreement": "The slab's 5 methods with dispersion agree on the sign, and span 0.22 eV, or 45% of r²SCAN+rVV10's value."}], "states": [{"state": "the reaction's top", "energy_eV": 0.31, "lengths_Å": {"H95–Cl160": 1.34, "Mo156–O96": 1.92, "O94–H95": 1.62, "H97–O94": 0.98, "Mo156–Cl160": 3.1, "O96–H97": 1.7}, "height_of_its_Mo_above_the_undisturbed_layer's_highest_heavy_atom_Å": -2.8, "bonded_neighbours_Å": {"O94": "H97 0.98, Si72 1.64", "H95": "Cl160 1.34", "O96": "Si74 1.63, Mo156 1.92", "H97": "O94 0.98", "Mo156": "O157 1.68, O158 1.68, O96 1.92, Cl159 2.29", "Cl160": "H95 1.34"}, "bader_charges_e": {"O94": -1.45, "H95": 0.44, "O96": -1.41, "H97": 0.64, "Mo156": 2.57, "Cl160": -0.44}, "gap_eV": {"r²SCAN+rVV10": 3.43, "HSE06-D3(BJ)": 4.38}, "dipole_e_Å": -0.6}, {"state": "the products on the surface", "energy_eV": 0.15, "lengths_Å": {"H95–Cl160": 1.31, "Mo156–O96": 1.91, "O94–H95": 1.84, "H97–O94": 0.97, "Mo156–Cl160": 4.56, "O96–H97": 1.79}, "height_of_its_Mo_above_the_undisturbed_layer's_highest_heavy_atom_Å": -3.0, "bonded_neighbours_Å": {"O94": "H97 0.97, Si72 1.63", "H95": "Cl160 1.31", "O96": "Si74 1.65, Mo156 1.91", "H97": "O94 0.97", "Mo156": "O158 1.68, O157 1.68, O96 1.91, Cl159 2.25", "Cl160": "H95 1.31"}, "bader_charges_e": {"O94": -1.46, "H95": 0.38, "O96": -1.39, "H97": 0.63, "Mo156": 2.58, "Cl160": -0.4}, "gap_eV": {"r²SCAN+rVV10": 2.98, "HSE06-D3(BJ)": 3.94}, "dipole_e_Å": -0.52}, {"state": "the surface without what leaves", "energy_eV": 0.49, "lengths_Å": {"Mo156–O96": 1.9, "H97–O94": 0.96, "O96–H97": 1.82}, "height_of_its_Mo_above_the_undisturbed_layer's_highest_heavy_atom_Å": -2.9, "bonded_neighbours_Å": {"O94": "H97 0.96, Si72 1.62", "O96": "Si74 1.65, Mo156 1.90", "H97": "O94 0.96", "Mo156": "O158 1.68, O157 1.68, O96 1.90, Cl159 2.26"}, "bader_charges_e": {"O94": -1.47, "O96": -1.38, "H97": 0.63, "Mo156": 2.58}, "gap_eV": {"r²SCAN+rVV10": 3.02, "HSE06-D3(BJ)": 3.97}, "dipole_e_Å": -0.32}], "positions_Å": {"the reaction's top": "Si72 8.36 6.18 14.77; Si74 7.36 1.81 14.81; O94 8.62 4.69 15.38; H95 9.28 4.17 16.77; O96 7.23 2.67 16.18; H97 7.83 4.14 15.56; Mo156 6.73 2.02 17.92; O157 5.05 2.14 17.86; O158 7.08 0.38 17.83; Cl159 7.16 2.55 20.10; Cl160 9.40 3.60 17.98"}, "notes_on_the_results": {"doubts": ["Its saddle wasn't followed down to the reactants and the products."]}}, {"sort": "an attack across the Si–O bond that anchors the inhibitor", "equation": "O–[C₅H₁₀F₃Si]* + MoO₂Cl₂ → O–MoOCl₂(O[C₅H₁₀F₃Si])*", "outcome": "DFT converged a saddle. On the way in between the inhibitors, the potential found no hump that lay above both its own top of the reaction and a level 1.1 eV under the gas.", "doubts": ["Some of these results are doubtful; see the notes after them."], "values": [{"quantity": "energy of the saddle, from the layer and the gas apart", "eV": {"r²SCAN+rVV10": 1.29, "HSE06-D3(BJ)": 1.51, "optB88-vdW": 1.25, "rev-vdW-DF2": 1.53, "ωB97M-V": 1.33}, "agreement": "The slab's 5 methods with dispersion agree on the sign, and span 0.28 eV, or 22% of r²SCAN+rVV10's value."}, {"quantity": "barrier, from the bound precursor to the saddle", "eV": {"r²SCAN+rVV10": 1.84, "HSE06-D3(BJ)": 2.06, "optB88-vdW": 1.92, "rev-vdW-DF2": 1.97, "ωB97M-V": 1.87}, "agreement": "The slab's 5 methods with dispersion span 0.22 eV, or 12% of r²SCAN+rVV10's value."}, {"quantity": "reaction energy with all the products on the surface, from the layer and the gas apart", "eV": {"r²SCAN+rVV10": -0.36, "HSE06-D3(BJ)": -0.27, "optB88-vdW": -0.35, "rev-vdW-DF2": -0.12, "ωB97M-V": -0.25}, "agreement": "The slab's 5 methods with dispersion agree on the sign, and span 0.24 eV, or 67% of r²SCAN+rVV10's value."}], "states": [{"state": "the reaction's top", "energy_eV": 1.29, "lengths_Å": {"Si137–O157": 2.03, "Mo156–O98": 2.39, "Si137–O98": 1.9}, "height_of_its_Mo_above_the_undisturbed_layer's_highest_heavy_atom_Å": -2.3, "bonded_neighbours_Å": {"O98": "Si79 1.64, Si137 1.90, Mo156 2.39", "Si137": "C142 1.86, C151 1.90, C138 1.91, O98 1.90, O157 2.03", "Mo156": "O158 1.67, O157 1.73, O98 2.39, Cl160 2.24, Cl159 2.26", "O157": "Mo156 1.73, Si137 2.03"}, "bader_charges_e": {"O98": -1.6, "Si137": 3.0, "Mo156": 2.51, "O157": -0.98}, "gap_eV": {"r²SCAN+rVV10": 1.75, "HSE06-D3(BJ)": 2.6}, "dipole_e_Å": -0.67}, {"state": "the products on the surface", "energy_eV": -0.36, "lengths_Å": {"Si137–O157": 1.71, "Mo156–O98": 1.91, "Si137–O98": 3.84}, "height_of_its_Mo_above_the_undisturbed_layer's_highest_heavy_atom_Å": -2.8, "bonded_neighbours_Å": {"O98": "Si79 1.64, Mo156 1.91", "Si137": "O157 1.71, C138 1.85, C142 1.86, C151 1.86", "Mo156": "O158 1.67, O157 1.83, O98 1.91, Cl159 2.32, Cl160 2.33", "O157": "Si137 1.71, Mo156 1.83"}, "bader_charges_e": {"O98": -1.36, "Si137": 3.02, "Mo156": 2.63, "O157": -1.25}, "gap_eV": {"r²SCAN+rVV10": 2.04, "HSE06-D3(BJ)": 2.98}, "dipole_e_Å": -0.66}], "notes_on_the_results": {"doubts": ["Its saddle wasn't followed down to the reactants and the products."]}}], "rates": {"celsius": [250, 400, 550], "gas_pressure_Pa": 10, "log10_collisions_with_a_site_per_second": [4.2, 4.2, 4.1], "the_whole_molecule": {"vibrations": "estimated", "entropy_of_adsorption_J_per_mol_K_at_400_C_and_1_bar": -163, "desorption": {"log10_rate_constant_per_second": {"r²SCAN+rVV10": [12.5, "at once", "at once"], "rev-vdW-DF2": ["at once", "at once", "at once"], "optB88-vdW": [11.4, 12.5, 13.2], "HSE06-D3(BJ)": [12.5, "at once", "at once"], "ωB97M-V": [12.6, "at once", "at once"]}}, "log10_share_of_sites_taken_if_it_did_not_react": {"r²SCAN+rVV10": [-8.3, -9.2, -9.8], "rev-vdW-DF2": [-9.4, -10.1, -10.5], "optB88-vdW": [-7.1, -8.4, -9.1], "HSE06-D3(BJ)": [-8.3, -9.3, -9.8], "ωB97M-V": [-8.4, -9.3, -9.9], "spread": [2.3, 1.7, 1.4]}}, "reactions": [{"equation": "O–H* + MoO₂Cl₂ → O–MoO₂Cl* + HCl", "vibrations": "calculated and estimated", "over_its_transition_state_from_the_bound_molecule": {"log10_prefactor_per_second_at_400_C": 11.6, "arrhenius_activation_energy_eV_at_400_C": {"r²SCAN+rVV10": 0.77, "rev-vdW-DF2": 0.85, "optB88-vdW": 0.79, "HSE06-D3(BJ)": 0.78, "ωB97M-V": 0.75}, "log10_rate_constant_per_second": {"r²SCAN+rVV10": [4.2, 5.9, 6.9], "rev-vdW-DF2": [3.4, 5.2, 6.4], "optB88-vdW": [4.0, 5.7, 6.7], "HSE06-D3(BJ)": [4.1, 5.8, 6.8], "ωB97M-V": [4.4, 6.0, 7.0], "spread": [1.0, 0.8, 0.6]}}, "log10_reverse_rate_constant_per_second": {"r²SCAN+rVV10": [11.2, 11.7, 12.0], "rev-vdW-DF2": [11.3, 11.7, 12.0], "optB88-vdW": [11.1, 11.5, 11.9], "HSE06-D3(BJ)": [11.1, 11.6, 11.9], "ωB97M-V": [10.7, 11.3, 11.6], "spread": [0.6, 0.4, 0.4]}, "desorption_of_its_by_product": {"log10_rate_constant_per_second": {"r²SCAN+rVV10": ["at once", "at once", "at once"], "rev-vdW-DF2": ["at once", "at once", "at once"], "optB88-vdW": [13.0, "at once", "at once"], "HSE06-D3(BJ)": ["at once", "at once", "at once"], "ωB97M-V": ["at once", "at once", "at once"]}}, "log10_chance_that_a_colliding_molecule_reacts_before_it_leaves": {"r²SCAN+rVV10": [-8.3, -7.6, -7.0], "rev-vdW-DF2": [-10.2, -9.0, -8.2], "optB88-vdW": [-7.4, -6.9, -6.5], "HSE06-D3(BJ)": [-8.4, -7.6, -7.1], "ωB97M-V": [-8.2, -7.5, -7.0], "spread": [2.8, 2.1, 1.7]}, "log10_rate_per_site_per_second_if_it_were_the_only_reaction": {"r²SCAN+rVV10": [-4.1, -3.4, -2.9], "rev-vdW-DF2": [-5.9, -4.8, -4.1], "optB88-vdW": [-3.2, -2.7, -2.3], "HSE06-D3(BJ)": [-4.2, -3.5, -3.0], "ωB97M-V": [-4.0, -3.3, -2.9], "spread": [2.7, 2.1, 1.8]}}, {"equation": "O–[C₅H₁₀F₃Si]* + MoO₂Cl₂ → O–MoOCl₂(O[C₅H₁₀F₃Si])*, where the inhibitor's group is in square brackets", "note": "By r²SCAN+rVV10 at 400 °C its product mostly falls back, so its rate rests on the assumed further step, and would be higher if that is quicker.", "vibrations": "estimated", "over_its_transition_state_from_the_bound_molecule": {"log10_prefactor_per_second_at_400_C": 11.6, "log10_rate_constant_per_second": {"r²SCAN+rVV10": [-5.8, -1.9, 0.6], "rev-vdW-DF2": [-7.0, -2.8, -0.2], "optB88-vdW": [-6.5, -2.5, 0.1], "HSE06-D3(BJ)": [-7.9, -3.5, -0.8], "ωB97M-V": [-6.0, -2.1, 0.4], "spread": [2.1, 1.6, 1.4]}}, "log10_rate_per_site_per_second_if_it_were_the_only_reaction": {"r²SCAN+rVV10": [-14.1, -11.7, -12.0], "rev-vdW-DF2": [-16.3, -13.5, -13.5], "optB88-vdW": [-13.6, -11.7, -12.1], "HSE06-D3(BJ)": [-16.2, -12.9, -12.5], "ωB97M-V": [-14.4, -12.4, -12.7], "spread": [2.7, 1.8, 1.5]}}]}}, "on_the_layer_with_one_molecule_missing": {"the_layer_alone": {"room_above_the_roomiest_site_Å": 4.6, "gap_eV": {"r²SCAN+rVV10": 5.83, "HSE06-D3(BJ)": 6.74}, "band_edges_from_the_vacuum_eV": {"r²SCAN+rVV10": {"highest_filled": -7.63, "lowest_empty": -1.81}, "HSE06-D3(BJ)": {"highest_filled": -8.3, "lowest_empty": -1.56}}, "dipole_e_Å": -0.4}, "binding": {"value": {"quantity": "adsorption energy of the whole precursor, which is negative where it binds", "eV": {"r²SCAN+rVV10": -0.78, "HSE06-D3(BJ)": -0.87, "optB88-vdW": -0.86, "rev-vdW-DF2": -0.62, "ωB97M-V": -0.79}, "agreement": "The slab's 5 methods with dispersion agree on the sign, and span 0.25 eV, or 32% of r²SCAN+rVV10's value."}, "held_by": "bonding of its Mo to the face's O and hydrogen bonding of its O to the face's H", "shortest_distances_Å": {"its O to the face's H": 1.87, "its Mo to the face's O": 2.54}, "height_of_its_Mo_above_the_undisturbed_layer's_highest_heavy_atom_Å": -3.0, "bader_charge_of_the_bound_molecule_e": -0.02}, "reactions": [{"sort": "exchange of its Cl with the face's O–H", "equation": "O–H* + MoO₂Cl₂ → O–MoO₂Cl* + HCl"}, {"sort": "an attack across the Si–O bond that anchors the inhibitor", "equation": "O–[C₅H₁₀F₃Si]* + MoO₂Cl₂ → O–MoOCl₂(O[C₅H₁₀F₃Si])*", "outcome": "DFT converged a saddle, which in the learned potential leads from the whole precursor to the products. On the way in between the inhibitors, the potential found no hump that lay above both its own top of the reaction and a level 1.1 eV under the gas.", "values": [{"quantity": "energy of the saddle, from the layer and the gas apart", "eV": {"r²SCAN+rVV10": 0.87, "HSE06-D3(BJ)": 0.85, "optB88-vdW": 0.79, "rev-vdW-DF2": 1.03, "ωB97M-V": 0.92}, "agreement": "The slab's 5 methods with dispersion agree on the sign, and span 0.24 eV, or 28% of r²SCAN+rVV10's value."}, {"quantity": "barrier, from the bound precursor to the saddle", "eV": {"r²SCAN+rVV10": 1.65, "HSE06-D3(BJ)": 1.72, "optB88-vdW": 1.64, "rev-vdW-DF2": 1.65, "ωB97M-V": 1.71}, "agreement": "The slab's 5 methods with dispersion span 0.08 eV, or 5% of r²SCAN+rVV10's value."}, {"quantity": "reaction energy with all the products on the surface, from the layer and the gas apart", "eV": {"r²SCAN+rVV10": -0.6, "HSE06-D3(BJ)": -0.68, "optB88-vdW": -0.65, "rev-vdW-DF2": -0.43, "ωB97M-V": -0.52}, "agreement": "The slab's 5 methods with dispersion agree on the sign, and span 0.25 eV, or 42% of r²SCAN+rVV10's value."}], "states": [{"state": "the reaction's top", "energy_eV": 0.87, "lengths_Å": {"Si100–O139": 2.05, "Mo138–O94": 2.38, "Si100–O94": 1.88}, "height_of_its_Mo_above_the_undisturbed_layer's_highest_heavy_atom_Å": -3.7, "bonded_neighbours_Å": {"O94": "Si72 1.63, Si100 1.88, Mo138 2.38", "Si100": "O94 1.88, O139 2.05, C114 1.88, C101 1.89, C105 1.89", "Mo138": "O140 1.67, O139 1.74, O94 2.38, O90 2.50, Cl141 2.25, Cl142 2.33", "O139": "Mo138 1.74, Si100 2.05"}, "bader_charges_e": {"O94": -1.6, "Si100": 3.0, "Mo138": 2.55, "O139": -0.97}, "gap_eV": {"r²SCAN+rVV10": 2.19, "HSE06-D3(BJ)": 3.06}, "dipole_e_Å": -0.9}, {"state": "the products on the surface", "energy_eV": -0.6, "lengths_Å": {"Si100–O139": 1.68, "Mo138–O94": 1.92, "Si100–O94": 4.2}, "height_of_its_Mo_above_the_undisturbed_layer's_highest_heavy_atom_Å": -4.1, "bonded_neighbours_Å": {"O94": "Si72 1.62, Mo138 1.92", "Si100": "O139 1.68, C105 1.85, C101 1.86, C114 1.87", "Mo138": "O140 1.66, O139 1.85, O94 1.92, O90 2.42, Cl141 2.33, Cl142 2.37", "O139": "Si100 1.68, Mo138 1.85"}, "bader_charges_e": {"O94": -1.39, "Si100": 3.02, "Mo138": 2.69, "O139": -1.28}, "gap_eV": {"r²SCAN+rVV10": 2.36, "HSE06-D3(BJ)": 3.26}, "dipole_e_Å": -0.79}]}], "rates": {"celsius": [250, 400, 550], "gas_pressure_Pa": 10, "log10_collisions_with_a_site_per_second": [4.2, 4.2, 4.1], "the_whole_molecule": {"vibrations": "estimated", "entropy_of_adsorption_J_per_mol_K_at_400_C_and_1_bar": -209, "desorption": {"log10_prefactor_per_second_at_400_C": 18.9, "arrhenius_activation_energy_eV_at_400_C": {"r²SCAN+rVV10": 0.77, "optB88-vdW": 0.86, "HSE06-D3(BJ)": 0.87, "ωB97M-V": 0.79}, "log10_rate_constant_per_second": {"r²SCAN+rVV10": [11.4, 13.1, "at once"], "rev-vdW-DF2": [12.8, "at once", "at once"], "optB88-vdW": [10.6, 12.5, "at once"], "HSE06-D3(BJ)": [10.4, 12.3, "at once"], "ωB97M-V": [11.2, 13.0, "at once"], "spread": [2.4, null, null]}}, "log10_share_of_sites_taken_if_it_did_not_react": {"r²SCAN+rVV10": [-7.2, -8.9, -10.0], "rev-vdW-DF2": [-8.6, -10.0, -10.9], "optB88-vdW": [-6.4, -8.3, -9.5], "HSE06-D3(BJ)": [-6.2, -8.2, -9.4], "ωB97M-V": [-7.0, -8.8, -9.9], "spread": [2.4, 1.8, 1.5]}}, "reactions": [{"equation": "O–H* + MoO₂Cl₂ → O–MoO₂Cl* + HCl"}, {"equation": "O–[C₅H₁₀F₃Si]* + MoO₂Cl₂ → O–MoOCl₂(O[C₅H₁₀F₃Si])*, where the inhibitor's group is in square brackets", "note": "By r²SCAN+rVV10 at 400 °C its product mostly falls back, so its rate rests on the assumed further step, and would be higher if that is quicker.", "vibrations": "estimated", "over_its_transition_state_from_the_bound_molecule": {"log10_prefactor_per_second_at_400_C": 13.2, "log10_rate_constant_per_second": {"r²SCAN+rVV10": [-3.2, 0.4, 2.8], "rev-vdW-DF2": [-3.3, 0.4, 2.8], "optB88-vdW": [-3.2, 0.5, 2.8], "HSE06-D3(BJ)": [-3.9, -0.1, 2.3], "ωB97M-V": [-3.8, 0.0, 2.4], "spread": [0.7, 0.6, 0.5]}}, "log10_rate_per_site_per_second_if_it_were_the_only_reaction": {"r²SCAN+rVV10": [-10.4, -10.3, -11.1], "rev-vdW-DF2": [-11.9, -11.5, -12.1], "optB88-vdW": [-9.6, -9.9, -10.8], "HSE06-D3(BJ)": [-10.1, -9.7, -10.6], "ωB97M-V": [-10.9, -10.9, -11.6], "spread": [2.3, 1.8, 1.5]}}]}}, "run_times": ["annealing of the layer with the learned potential PET-MAD and D3(BJ), 2 runs (137 to 155 atoms): 988 to 996 s each on 16 vCPUs (AMD EPYC).", "search for the precursor's poses on the layer with the learned potential PET-MAD and D3(BJ), 2 runs (142 to 160 atoms): 704 to 823 s each on 16 vCPUs (AMD EPYC).", "search for the precursor's reaction in the layer with the learned potential PET-MAD and D3(BJ), 4 runs (142 to 160 atoms): 3,005 to 3,800 s each on 16 vCPUs (AMD EPYC).", "r²SCAN+rVV10 relaxation of a molecule in the DFT code, with the learned potential PET-MAD choosing the steps, 2 runs (2 to 5 atoms): 22 to 24 s each on 8 vCPUs (AMD EPYC).", "r²SCAN+rVV10 single point of a molecule in the DFT code, with a search for lower electronic states, 2 runs (2 to 5 atoms): 28 to 30 s each on 8 vCPUs (AMD EPYC).", "r²SCAN+rVV10 relaxation, with the learned potential PET-MAD choosing the steps, 24 runs (137 to 160 atoms): 32 to 499 s each on 16 vCPUs (AMD EPYC, Intel Xeon).", "anneals by molecular dynamics, and relaxations with a learned potential, and not DFT, 8 runs (142 to 160 atoms): 140 to 187 s each on one shared H100.", "r²SCAN+rVV10 single point, with a search for lower electronic states, 15 runs (137 to 160 atoms): 46 to 383 s each on 16 vCPUs (AMD EPYC, Intel Xeon).", "r²SCAN+rVV10 search for a saddle in the DFT code, with the learned potential PET-MAD choosing the steps, 7 runs (142 to 160 atoms): 119 to 675 s each on 16 vCPUs (AMD EPYC, Intel Xeon).", "rev-vdW-DF2 single point, with a search for lower electronic states, 3 runs (137 to 155 atoms): 46 to 136 s each on 16 vCPUs (AMD EPYC, Intel Xeon).", "optB88-vdW single point, with a search for lower electronic states, 3 runs (137 to 155 atoms): 85 to 168 s each on 16 vCPUs (AMD EPYC, Intel Xeon).", "HSE06-D3(BJ) single point, with a search for lower electronic states, 3 runs (137 to 155 atoms): 272 to 584 s each on 16 vCPUs (Intel Xeon).", "ωB97M-V single point, with a search for lower electronic states, 3 runs (137 to 155 atoms): 738 to 1,461 s each on 16 vCPUs (AMD EPYC).", "rev-vdW-DF2 single point of a molecule in the DFT code, with a search for lower electronic states, 2 runs (2 to 5 atoms): 21 to 27 s each on 8 vCPUs (AMD EPYC, Intel Xeon).", "optB88-vdW single point of a molecule in the DFT code, with a search for lower electronic states, 2 runs (2 to 5 atoms): 24 to 28 s each on 8 vCPUs (AMD EPYC).", "HSE06-D3(BJ) single point of a molecule in the DFT code, with a search for lower electronic states, 2 runs (2 to 5 atoms): 23 to 42 s each on 8 vCPUs (AMD EPYC).", "ωB97M-V single point of a molecule in the DFT code, with a search for lower electronic states, 2 runs (2 to 5 atoms): 46 to 53 s each on 8 vCPUs (AMD EPYC).", "rev-vdW-DF2 single points on 6 structures in the DFT code, with a search for lower electronic states, 2 runs (142 to 160 atoms): 389 to 808 s each on 16 vCPUs (AMD EPYC, Intel Xeon).", "optB88-vdW single points on 6 structures in the DFT code, with a search for lower electronic states, 2 runs (142 to 160 atoms): 496 to 602 s each on 16 vCPUs (AMD EPYC).", "HSE06-D3(BJ) single points on 6 structures in the DFT code, with a search for lower electronic states, 2 runs (142 to 160 atoms): 2,644 to 2,885 s each on 16 vCPUs (AMD EPYC, Intel Xeon).", "a run of the DFT code that needed more memory, 2 runs (142 to 158 atoms): 1,669 to 6,834 s each on 16 vCPUs (Intel Xeon).", "ωB97M-V single points on 6 structures in the DFT code, with a search for lower electronic states, 2 runs (142 to 160 atoms): 6,065 to 6,329 s each on 32 vCPUs (Intel Xeon).", "r²SCAN+rVV10 force constants by finite differences in the DFT code, 4 runs (137 to 160 atoms): 379 to 974 s each on 16 vCPUs (AMD EPYC, Intel Xeon).", "r²SCAN+rVV10 force constants by finite differences in the DFT code (5 atoms): 425 s on 8 vCPUs (Intel Xeon)."]}